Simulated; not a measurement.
{"formula": "MoO(AsO4)", "space_group": "P4/n", "property": "orbital make-up of the electronic states", "method": {"name": "r²SCAN+U+rVV10 (U = 2.7 eV on Mo), with Löwdin's projections of the states", "program": "our DFT code", "known_error": "In our tests on eleven compounds of Cr to Ni, VASP's U, which acts on other orbitals than our DFT code's, gave the d states 1 to 9 points more of the valence edge, in one made the lowest empty state another band's, and moved the d states' centre up by up to 0.4 eV and the anion's p down by up to 0.6 in the five where those were compared, while another choice of orbitals often changes a share by 10 to 60% of itself."}, "notes": ["Our DFT code projects the states on free atoms' orbitals, made orthogonal by Löwdin's method, and our own script averages over energy, so counts and shares are approximate.", "A shell's centre is the mean energy of the middle 80% of its filled states, over all its element's atoms, and its marks are the means around their 10% and 90% points. Its count includes its share of the bonds, so a formally empty shell has one too.", "What a shell has below the lowest energy that is counted, as in the 2s bands of N, O and F, is left out, so its count can be short.", "Energies are from the valence-band top, and states are counted down to −12 eV, or −17 for As 4s. A shell may have gaps between its marks, so its centre is a mean and needn't be a level. Weight in a distant band can pull a mark far out, and the centre too.", "The U lowers the filled states of the shell that it acts on and raises the empty ones, so these figures depend on its size.", "The shares of the highest filled and the lowest empty state are means over any states that are degenerate with them. Those within 0.3 eV can differ, since a flatter band nearby can outweigh that state.", "The rest of the states lies in shells that aren't named, such as most elements' outer s, or in no orbital, as between the atoms. Most metals' empty p shells aren't projected on, so their neighbours' counts and shares take in part of that weight.", "The remaining notes are on the crystal's structure and ground state.", "r²SCAN+U+rVV10 can choose the wrong magnetic order, or give one to a crystal that really has none.", "A U can give moments to a compound with one d electron that really has none, as it does the metal SrVO₃, and VO₂, whose ions really pair."], "caution": "The crystal's structure or ground state is in some doubt; see the notes after the results.", "values": {"filled_shells": {"Mo 4d": {"electrons_per_atom": 3.5, "centre_eV": -4.64, "lower_mark_eV": -7.4, "upper_mark_eV": -0.6}, "As 4s": {"electrons_per_atom": 0.5, "centre_eV": -9.99, "lower_mark_eV": -10.3, "upper_mark_eV": -7.7}, "As 4p": {"electrons_per_atom": 1.1, "centre_eV": -6.17, "lower_mark_eV": -7.3, "upper_mark_eV": -3.1}, "O 2p": {"electrons_per_atom": 4.9, "centre_eV": -3.8, "lower_mark_eV": -7.1, "upper_mark_eV": -1.9}}, "shares_within_0.3_eV_of_the_valence_band_top_percent": {"Mo 4d": 49, "O 2p": 43, "As 4p": 2, "As 4s": 1, "the rest": 5}, "shares_within_0.3_eV_of_the_conduction_band_bottom_percent": {"Mo 4d": 61, "O 2p": 31, "As 4p": 2, "As 4s": 1, "the rest": 5}, "shares_of_the_highest_filled_state_percent": {"Mo 4d": 49, "O 2p": 44, "As 4p": 2, "As 4s": 1, "the rest": 4}, "shares_of_the_lowest_empty_state_percent": {"Mo 4d": 64, "O 2p": 28, "As 4p": 3, "As 4s": 1, "the rest": 5}}, "structure": {"origin_choice": 2, "cell": {"a": 6.323, "c": 4.154}, "sites": [["Mo", "2c", 0.25, 0.25, 0.3233], ["As", "2a", 0.25, 0.75, 0], ["O", "2c", 0.25, 0.25, 0.7298], ["O", "8g", 0.0466, 0.6666, 0.7711]], "relaxed_in": "r²SCAN+U+rVV10 (U = 2.7 eV on Mo)", "starting_structure": "a guess, made by putting other elements into another crystal's structure, and relaxing or resizing it with learned potentials"}, "ground_state": {"method": "r²SCAN+U+rVV10", "program": "our DFT code", "energy_above_hull_meV_per_atom": 0, "magnetic_order": "antiferromagnetic"}, "notes_on_the_results": {"notes": ["The remaining notes are on the crystal's structure and ground state.", "Learned potentials relaxed some other structures of this formula and put them higher, and DFT didn't calculate them, so one may still be lower.", "The electrons with a U may settle in several states, and this is the lowest that a search found in this cell.", "The gap in r²SCAN+U+rVV10 may be too narrow, but a U on Mo or W can also open a gap in a crystal that is really a metal."]}, "run_times": {"this_property": ["Our DFT code, r²SCAN+U+rVV10 single point with density of states (28 atoms, 4×4×4 k-mesh, 9×9×9 k-mesh for the density of states, spin-polarised): 69 s on 16 vCPUs (AMD EPYC)."]}}